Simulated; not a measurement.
{"formula": "Cs3Pr2HoSe6", "space_group": "C2/m", "property": "band gap", "method": {"name": "HSE06, without phonons or spin–orbit coupling", "program": "our DFT code", "known_error": "In our tests on six semiconductors with 4f electrons in the core, HSE06's gap was narrower than the measured one, mostly an edge of absorption, by 0.35 eV on average and by up to 0.6."}, "notes": ["HSE06's band edges were sought on its k-mesh, at points where the ground state's bands lie at or near their edges, and where its own levels pointed to a narrower gap. So a place that symmetry doesn't fix is usually taken from those bands, and is only rough.", "Real 4f levels can lie within the gap, and absorb light below it.", "Coordinates of k are in the reciprocal axes of the conventional cell.", "The remaining notes are on the crystal's structure and ground state.", "Pr and Ho are calculated as trivalent, with their 4f electrons held in the core, so those moments and levels are left out. Their PAW files are pslibrary's, regenerated with an added f projector that was set by agreement with VASP."], "structure": {"cell": {"a": 7.48, "b": 12.955, "c": 8.702, "beta": 106.66}, "sites": [["Cs", "2a", 0, 0, 0], ["Cs", "4g", 0, 0.3305, 0], ["Pr", "4h", 0, 0.1664, 0.5], ["Ho", "2d", 0, 0.5, 0.5], ["Se", "4i", 0.2422, 0, 0.6917], ["Se", "8j", 0.2244, 0.3391, 0.6905]], "relaxed_in": "r²SCAN+rVV10", "starting_structure": "a calculated one from the Alexandria database"}, "values": {"band_gap_eV": 2.57, "gap_type": "indirect", "valence_top_at": "Γ", "conduction_bottom_at": "zone-boundary point k = (0, 1, 0)", "least_direct_gap_eV": 2.95, "least_direct_gap_at": "near k = (0.49, 0.35, −0.49)"}, "ground_state": {"method": "r²SCAN+rVV10", "program": "our DFT code", "energy_above_hull_meV_per_atom": 7, "band_gap_eV": 2.09, "magnetic_order_without_4f_moments": "none"}, "run_times": {"this_property": ["Our DFT code, HSE06 single point with band energies (12 atoms, 3×3×3 k-mesh, bands at 7 k-points): 4.9 min on 16 vCPUs (Intel Xeon)."]}}